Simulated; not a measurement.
{"formula": "Ba2Cu2O5", "space_group": "Pna2_1", "property": "relaxed structure and formation energy", "method": {"name": "r²SCAN", "program": "dft", "known_error": "On oxides and halides in our tests, it missed measured formation enthalpies by 0.07 eV per atom and volumes by 1% on average. Its competing phases and elements may have used any of our builds. Put on one zero, their energies agreed within 0.13 meV per atom in nine of ten, but about one magnetic run in fifty ended in another state."}, "notes": ["A learned potential took the relaxation's first steps, and DFT finished it. No distortion of lower symmetry was looked for, except any that an order of spins or orbitals brings, so the crystal may be unstable against one.", "The hull is built from a list of measured and predicted phases of these elements, in the same method. Most of those were relaxed by a learned potential and then loosely by DFT, which in a few left the potential's cell as it was.", "In our tests the cohesive energies of 22 transition metals missed by 0.4 eV per atom on average, and a compound carries its elements' errors in proportion.", "A label such as Ba1 counts that element's sites, in the structure's order.", "The formation energy is relative to bcc Ba, fcc Cu and O₂ molecules.", "The relaxed crystal is itself among the listed phases, one from the Materials Project.", "In our tests on oxides and fluorides of Cu or Ag that is beyond divalent, the gap in r²SCAN was typically 45 to 65% narrower than HSE06's, which may itself be too wide."], "values": {"formation_energy_eV_per_atom": -1.74, "energy_above_hull_meV_per_atom": 28, "cohesive_energy_eV_per_atom": 4.64, "band_gap_eV": 1.33, "gap_is_direct": true, "least_direct_gap_eV": 1.33, "density_g_per_cm3": 5.26, "volume_Å3_per_atom": 16.89, "magnetic_order": "none", "dimensions_of_bonding": 3, "is_polar": true, "nearest_neighbours_Å": {"Cu–O": 1.81, "Ba–O": 2.57}, "neighbours": {"Ba1 and Ba2": "6 O at 2.57 to 2.76 Å", "Cu1 and Cu2": "4 O at 1.81 to 1.85 Å [CuO₄ square, angles 82 to 94°]", "O1 and O5": "1 Cu at 1.81 Å and 3 Ba at 2.57 to 2.74 Å", "O2, O3 and O4": "2 Cu at 1.82 to 1.85 Å (98 to 122° apart) and 2 Ba at 2.65 to 2.76 Å"}, "shortest_distances_of_other_pairs_Å": {"Cu–Cu": 2.77, "Ba–Cu": 3.48, "Ba–Ba": 3.92}, "lowest_mixture_of_other_formulas": [{"formula": "BaCu2O4", "space_group": "Cmmm", "share_of_atoms": 0.518, "formation_energy_eV_per_atom": -1.446, "structure_is_from": "our own calculations"}, {"formula": "Ba4Cu2O7", "space_group": "P2_1/c", "share_of_atoms": 0.481, "formation_energy_eV_per_atom": -2.115, "structure_is_by_analogy": true}], "energy_above_that_mixture_meV_per_atom": 28}, "structure": {"cell": {"a": 10.596, "b": 4.125, "c": 13.91}, "sites": [["Ba", "4a", 0.0434, 0.1818, 0], ["Ba", "4a", 0.2088, 0.171, 0.3227], ["Cu", "4a", 0.0126, 0.3406, 0.708], ["Cu", "4a", 0.2346, 0.1569, 0.6188], ["O", "4a", 0.044, 0.6642, 0.331], ["O", "4a", 0.0819, 0.3274, 0.5865], ["O", "4a", 0.1255, 0.4425, 0.1624], ["O", "4a", 0.164, 0.1617, 0.7405], ["O", "4a", 0.2085, 0.672, 0.9964]], "relaxed_in": "r²SCAN", "before_relaxation": {"source": "a calculated one from the Materials Project", "space_group": "Pna2_1", "cell": {"a": 10.685, "b": 4.145, "c": 13.97}, "sites": [["Ba", "4a", 0.0445, 0.1842, 0], ["Ba", "4a", 0.2084, 0.1724, 0.3216], ["Cu", "4a", 0.012, 0.3352, 0.7076], ["Cu", "4a", 0.2337, 0.1613, 0.6181], ["O", "4a", 0.0437, 0.6691, 0.3304], ["O", "4a", 0.0806, 0.3237, 0.5861], ["O", "4a", 0.1262, 0.4531, 0.1619], ["O", "4a", 0.1638, 0.1639, 0.7397], ["O", "4a", 0.2096, 0.6782, 0.996]]}}, "notes_on_the_results": {"notes": ["Through its 6 O, each Ba shares edges with 2 Ba and 2 Cu, and corners with 5 Ba (Ba–O–Ba 95 to 131°) and 5 Cu. Through its 4 O, each Cu shares edges with 2 Ba and 1 Cu, and corners with 5 Ba and 1 Cu (Cu–O–Cu 122°).", "Learned potentials relaxed some other structures of this formula and put them higher, and DFT didn't calculate them, so one may still be lower. The nearest are in space groups Pbam and Imma, and are estimated to lie about 50 and 80 meV per atom higher.", "No moments survive from a start with parallel spins.", "The band gap is direct, at a point near k = (0, 0, 0.17). The valence bands are as high at the zone-boundary point k = (0.5, 0, 0), to within 0.01 eV. Here k is in the reciprocal axes of the conventional cell."]}, "run_times": {"relaxation_and_ground_state": ["The learned potential PET-MAD, first guess at the structure, which DFT may not use (36 atoms): 14 s on 4 vCPUs (Intel Xeon).", "r²SCAN single point, 2 runs (36 atoms): 30 s (20 k-points, spin-polarised) and 34 s (72 k-points) on 16 vCPUs (AMD EPYC).", "r²SCAN relaxation (36 atoms, 20 k-points, 6 steps): 28 s on 16 vCPUs (AMD EPYC).", "r²SCAN single point with band energies, 2 runs (36 atoms, 20 k-points): 22 s (bands at 25 k-points) and 45 s (bands at 46 k-points) on 16 vCPUs (AMD EPYC).", "Together these used 43 vCPU-minutes."]}}